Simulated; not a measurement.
{"formula": "CaCO3", "space_group": "Pnma", "property": "relaxed structure and formation energy", "method": {"name": "r²SCAN", "program": "dft", "known_error": "On oxides and halides in our tests, it missed measured formation enthalpies by 0.07 eV per atom and volumes by 1% on average. Its competing phases and elements may have used any of our builds. Put on one zero, their energies agreed within 0.13 meV per atom in nine of ten, but about one magnetic run in fifty ended in another state."}, "notes": ["A learned potential took the relaxation's first steps, and DFT finished it. No distortion of lower symmetry was looked for, except any that an order of spins or orbitals brings, so the crystal may be unstable against one.", "The hull is built from a list of measured and predicted phases of these elements, in the same method. Most of those were relaxed by a learned potential and then loosely by DFT, which in a few left the potential's cell as it was.", "A label such as O1 counts that element's sites, in the structure's order.", "A crystal with this formula and space group has been made, but this one began from another, predicted structure, and needn't have the same arrangement of atoms.", "The formation energy is relative to fcc Ca, graphite and O₂ molecules.", "The gap in r²SCAN is typically 20 to 30% too narrow, by our tests."], "structure": {"cell": {"a": 6.592, "b": 8.487, "c": 4.436}, "sites": [["Ca", "4a", 0, 0, 0], ["C", "4c", 0.1324, 0.25, 0.4756], ["O", "4c", 0.0357, 0.25, 0.2258], ["O", "8d", 0.181, 0.1178, 0.5993]], "relaxed_in": "r²SCAN", "before_relaxation": {"source": "a calculated one from the Materials Project", "space_group": "Pnma", "cell": {"a": 6.593, "b": 8.514, "c": 4.432}, "sites": [["Ca", "4a", 0, 0, 0], ["C", "4c", 0.1314, 0.25, 0.4748], ["O", "4c", 0.0339, 0.25, 0.2243], ["O", "8d", 0.1804, 0.1176, 0.5986]]}}, "values": {"formation_energy_eV_per_atom": -2.421, "energy_above_hull_meV_per_atom": 13, "cohesive_energy_eV_per_atom": 6.06, "band_gap_eV": 5.53, "gap_is_direct": true, "least_direct_gap_eV": 5.53, "density_g_per_cm3": 2.68, "volume_Å3_per_atom": 12.41, "magnetic_order": "none", "dimensions_of_bonding": 3, "is_polar": false, "nearest_neighbours_Å": {"C–O": 1.28, "Ca–O": 2.36}, "neighbours": {"Ca": "6 O (4 at 2.36 and 2 at 2.37 Å) [CaO₆ octahedron, angles 78 to 102°; 2 more O at 3.08 Å]", "C": "3 O (1 at 1.28 and 2 at 1.29 Å)", "O1": "1 C at 1.28 Å and 2 Ca at 2.36 Å", "O2": "1 C at 1.29 Å and 2 Ca at 2.36 and 2.37 Å"}, "shortest_distances_of_other_pairs_Å": {"Ca–Ca": 3.97}, "lowest_mixture_of_other_formulas": [{"formula": "Ca2CO4", "space_group": "Pnma", "share_of_atoms": 0.7, "formation_energy_eV_per_atom": -2.573}, {"formula": "CO2", "space_group": "Pa-3", "share_of_atoms": 0.3, "formation_energy_eV_per_atom": -1.365, "structure_is_from": "the Materials Project"}], "energy_above_that_mixture_meV_per_atom": -210}, "measured": ["Measured on CaCO3 (R-3c): cohesive energy 2849.3 kJ/mol, or 5.9062 eV per atom (298.15 K, enthalpy of atomisation at 298 K).", "Measured on CaCO3 (R-3c): cohesive energy 2850 kJ/mol (standard enthalpy of atomisation).", "Measured on CaCO3 (R-3c): cohesive energy 2849.3 kJ/mol (298 K, enthalpy of atomisation at 298.15 K).", "Measured: density 2.93 g/cm³ (aragonite, mineral specific gravity).", "Measured: density 2.94 g/cm³ (orthorhombic, single crystal).", "Measured: density 2.9 g/cm³ (aragonite, specific gravity).", "Measured: formation enthalpy -288.4 kcal/mol (aragonite, 298 K).", "Measured: formation enthalpy -1207 kJ/mol (BaCO3 type, 298 K).", "Measured: volume 11.35 Å³/atom (diffraction).", "Measured: volume 12.53 Å³/atom (diffraction)."], "notes_on_the_results": {"notes": ["Through its 6 O, Ca shares corners with 6 Ca (Ca–O–Ca 114 to 128°) and 6 C. Through its 3 O, C shares corners with 6 Ca.", "The crystal lies 13 meV per atom above another structure of this formula, a measured one (COD 9000965) in space group R-3c. That structure has a formation energy of −2.433 eV per atom and 12.3 Å³ per atom, and is listed with 10 atoms in its primitive cell. On its own mesh of k-points, that structure's gap is 5.8 eV in r²SCAN.", "No moments survive from a start with parallel spins.", "The band gap is direct, at Γ."]}, "run_times": {"relaxation_and_ground_state": ["The learned potential PET-MAD, first guess at the structure, which DFT may not use (20 atoms): 22 s on 4 vCPUs (AMD EPYC).", "r²SCAN single point, 2 runs (20 atoms): 24 s (54 k-points, spin-polarised) and 24 s (144 k-points) on 4 vCPUs (Intel Xeon).", "r²SCAN relaxation (20 atoms, 54 k-points, 7 steps): 6 s on 16 vCPUs (AMD EPYC).", "r²SCAN single point with band energies (20 atoms, 54 k-points, bands at 78 k-points): 11 s on 16 vCPUs (Intel Xeon).", "r²SCAN single point with band energies (20 atoms, 54 k-points, bands at 14 k-points): 20 s on 4 vCPUs (Intel Xeon).", "Together these used 11 vCPU-minutes."]}}